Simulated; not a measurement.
{"formula": "Zn2BeCl6", "space_group": "C2/c", "property": "refractive index and optical absorption", "method": {"name": "r²SCAN+rVV10 by independent particles, moved to HSE06's gap, without excitons, local fields, phonons or spin–orbit coupling", "program": "dft", "known_error": "In our tests on 54 crystals with direct gaps over 1.2 eV, it missed the refractive index measured below the gap by 3% on average, while Abbe numbers were about a quarter too high, and absorption near the edge was often only half the measured."}, "notes": ["The onsets rest on HSE06's gap, which is too narrow in such halides, and leave out excitons, which lower a real edge and so take back part of that error. In our tests on five, that gap lay from 1.5 eV under the measured edge of absorption to 0.3 above it.", "The remaining notes are on the crystal's structure and ground state.", "The gap of a halide in r²SCAN+rVV10 is typically 25 to 35% too narrow, by our tests."], "caution": "The crystal's structure or ground state is in some doubt; see the notes after the results.", "structure": {"cell": {"a": 12.278, "b": 12.932, "c": 5.98, "beta": 115.28}, "sites": [["Zn", "8f", 0.2112, 0.0858, 0.3943], ["Be", "4e", 0, 0.3029, 0.25], ["Cl", "8f", 0.0957, 0.3925, 0.5509], ["Cl", "8f", 0.1104, 0.2203, 0.1459], ["Cl", "8f", 0.1591, 0.0734, 0.7115]], "relaxed_in": "r²SCAN+rVV10", "starting_structure": "a calculated one from the Alexandria database"}, "values": {"refractive_index_at_long_wavelengths": 1.72, "electronic_permittivity": 2.94, "refractive_index_at_589_nm": 1.74, "refractive_index_at_589_nm_by_polarisation": {"at 53° from c": 1.72, "along b": 1.74, "at 28° from a": 1.75}, "birefringence_at_long_wavelengths": 0.029, "birefringence_at_589_nm": 0.03, "abbe_number": 46, "onset_of_direct_absorption_at_1_per_μm_eV": 6.17, "onset_above_band_gap_eV": 0.09, "onset_of_direct_absorption_at_10_per_μm_eV": 6.7, "direct_absorption_at_589_nm_per_μm": 0, "efficiency_of_an_ideal_solar_cell_0.5_μm_thick_by_direct_absorption_percent": 0.0}, "ground_state": {"method": "r²SCAN+rVV10", "program": "dft", "energy_above_hull_meV_per_atom": 19, "magnetic_order": "none"}, "notes_on_the_results": {"notes": ["Every transition is moved up by 0.95 eV, which makes the least direct gap 6.14 eV, as in HSE06. The band gap in HSE06 is 6.08 eV, and without phonons nothing is absorbed between the two.", "The transition across r²SCAN+rVV10's least direct gap, at Γ, is allowed: its Kane energy 2|p|²/m is 2.39 eV, as a mean over polarisations. Another strong transition lies only 0.05 eV higher, and isn't counted.", "Some polarisation reaches 1 per μm at 6.14 eV, and at 6.36 eV all of them do, a spread of 0.22 eV. The first polarisation lies at 57° from a and the last at 30° from a, 88° apart.", "Up to 13 eV, the mean ε₂, smoothed by 0.1 eV, has peaks of 2.1 at 7.5 eV and 5.2 at 10.8 eV.", "The remaining notes are on the crystal's structure and ground state.", "The crystal's relaxation moved far from the starting structure."]}, "run_times": {"this_property": ["HSE06 single point with band energies (18 atoms, 18 k-points, bands at 4 k-points): 15 s on 16 vCPUs (AMD EPYC).", "r²SCAN+rVV10 single point with independent-particle optics (18 atoms, 45 k-points, 147 bands, k·p interpolation between the k-points): 43 s on 4 vCPUs (AMD EPYC).", "r²SCAN+rVV10 single point with independent-particle optics (18 atoms, 45 k-points, 1 k-point for the optics, 46 empty bands): 15 s on 16 vCPUs (Intel Xeon).", "Together these used 11 vCPU-minutes."]}}